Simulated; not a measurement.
{"what": "Modifying a surface, as before an etch: added O, on Si₀.₅Ge₀.₅(100)-(2×1), with one H on each dimer atom", "coverage": "2 O atoms in the cell, which is 1.6 per nm², or 1/4 for each (1×1) cell of the unreconstructed face", "series": "The coverage changes, through 1, 2, 4, 8, 16 and 24 in the cell.", "method": "Plane-wave PAW DFT in our DFT code, with a smooth cutoff centred on 570 eV, a Γ-centred 3×3 mesh, a dipole correction, and Gaussian smearing of 0.02 eV, extrapolated to zero. Slabs and gases were relaxed in r²SCAN+rVV10. RPBE, rev-vdW-DF2 and HSE06 are single points on the r²SCAN+rVV10 structures and lattice, and of those only rev-vdW-DF2 has dispersion. The cell keeps the untreated lattice, so a modified layer can be strained. Energies have no zero-point, thermal or spin–orbit terms, and none is a barrier. Each slab's energy had a search for lower electronic states, spin-polarised ones included (a lighter one in HSE06). Each gas is the lowest of a few shapes, in each functional's own lowest spin, which needn't be the measured ground state.", "starting_surface": "Ge₂₈H₂₄Si₂₈, over 122.5 Å². The slab was cut from the bulk crystal, with 7 atomic layers and an H-capped back. The lowest 2 layers and their H are held. The alloy is one random arrangement, with each layer half Ge and every dimer Si–Ge, whereas Ge gathers at a real face.", "search": "Basin hopping with short anneals, on the learned potentials PET-MAD-XS and PET-MAD-S (1.6), which have no spin, tried 3,735 structures, with the added atoms on the surface, in its bonds and beneath it. The surface's own atoms could move, but none was added or lost. A structure didn't count if a molecule had come off, if two like added atoms had bonded, if one lay among the held atoms, or if it stood over 6 Å above the starting top. In a rebuilt layer Si and Ge could change places, so its mean, and its step from a plain overlayer, can include that gain. DFT calculated 16 of them and relaxed 15, with PET-MAD-S choosing the optimiser's steps. The lowest in this cell needn't be the real surface's form, nor one that it can reach.", "known_errors": "This kind's check against measurements passed for structures, and missed for energies and levels. In r²SCAN+rVV10, 25 bond lengths of adatoms on metals, Si and Ge were off by a mean 1.3% (0.03 Å), and the commonest site was right in all 30 layers, though for I on Ni(100) the lowest structure was a rebuilt one, and not the measured overlayer. It overbound H, O, Cl and I on metals by a mean 12% of the bond to the free atom (0.41 eV in 14 cases, against a mark of 8%), and by 28% in the four with a halogen. On those 14, rev-vdW-DF2 erred by 12% and RPBE by 5%. They take the lowest calculated coverage, which can be below the measured one. In r²SCAN+rVV10, eight changes of a work function, ionisation energy or electron affinity were off by a mean 38% (0.51 eV, against a mark of 25%), and 11 of 12 measured signs were right. The largest error was 87% (2.6 eV), for O on diamond, where the search found a rebuilt layer that the real surface needn't have. No binding energy was checked on a semiconductor. Against nine measured enthalpies of reactions among main-group gases, the bare electronic energies were off by a mean 2% (0.16 eV) in r²SCAN+rVV10, 8% in RPBE, 5% in rev-vdW-DF2 and 2% in HSE06. Against four of tungsten's fluorides, which also lack spin–orbit coupling, r²SCAN+rVV10 overbound by a mean 7% (0.9 eV). Removal energies haven't been checked against measurements, and aren't etch rates. They can jump by several eV between coverages, with how well the hole heals. Of about 1,600 whose remaining atoms another calculation also reached, a fifth were over 10% lower with the rest in its lowest known form. RPBE's removal energies can be far below the others'. In one test each on Si, TiN and HfO₂, relaxing the slabs in RPBE at its own volume raised them by 1, 5 and 19% (up to 0.65 eV), which closed under a fifth of that difference. A second search, twice as hard and from another seed, ended over 0.05 eV a cell above or below the first in 3 of 78 plain overlayers, and in 33 of 76 rebuilt layers. Those 33 differed by a median 3% of the mean reaction energy (0.04 eV), and four by over 10%. On the same structures and one k-point, VASP differed from our DFT code by a mean 0.7% in both 173 reaction energies (0.01 eV) and 100 removal energies (0.03 eV). Lower structures can still have been missed. A rebuilt layer's shift of levels depends on the structure that its search ended in, which all the methods share. In 76 such layers a second search moved it by a mean 22% (0.24 eV) in r²SCAN+rVV10, and by up to 2 eV, with a change of sign. It moved 78 plain overlayers' shifts by a mean 4%, and seven of those by 0.05 to 0.5 eV.", "lowest_structure_in_r²SCAN+rVV10": "Back bonds broken in the cell: 2. Added atoms that lie beneath a neighbour: 0.", "reaction_energies_eV (negative is downhill)": [{"reaction": "1/2 O₂(g) → O(surface)", "mean_from_the_starting_surface": {"r²SCAN+rVV10": -3.68, "RPBE": -3.03, "rev-vdW-DF2": -3.5, "HSE06": -3.49}, "methods_on_its_sign": "they agree", "mean_from_1_to_2_in_the_cell": {"r²SCAN+rVV10": -3.75, "RPBE": -3.08, "rev-vdW-DF2": -3.54, "HSE06": -3.56}}, {"reaction": "O(g) → O(surface)", "mean_from_the_starting_surface": {"r²SCAN+rVV10": -6.52, "RPBE": -5.92, "rev-vdW-DF2": -6.58, "HSE06": -6.2}, "methods_on_its_sign": "they agree"}, {"reaction": "H₂O(g) → O(surface) + H₂(g)", "mean_from_the_starting_surface": {"r²SCAN+rVV10": -1.2, "RPBE": -0.67, "rev-vdW-DF2": -1.07, "HSE06": -0.87}, "methods_on_its_sign": "they agree"}], "taking_off_an_atom": {"about": "The energy to take one atom of the surface into the gas, alone or with ligands from within 5 Å. PET-MAD-S ranked up to 12 unlike atoms that have enough within that reach, mostly with only their own and the nearest others, and DFT relaxed what the easiest of those left behind. That had no further search, so each value is an upper bound on its reaction's energy in this cell. A lone atom was taken from a modified site. Bonds and moves are net changes, since a like atom can drop into the hole. Only these products were tried.", "from_this_surface": [{"leaves_as": "SiH(g)", "its_unpaired_electrons_in_r²SCAN+rVV10": 1, "energy_eV": {"r²SCAN+rVV10": 5.65, "RPBE": 4.71, "rev-vdW-DF2": 5.23, "HSE06": 5.43}, "methods_on_the_sign": "they agree", "bonds_cut": {"Ge–Si": 2, "Si–O": 1}, "net_bonds_gained_by_the_rest": {"Ge–O": 1}, "its_ligands": "It had 1 of its 1 ligand already.", "atoms_tried": 10, "largest_move_of_the_rest_Å": 1.14}, {"leaves_as": "SiO(g)", "its_unpaired_electrons_in_r²SCAN+rVV10": 0, "energy_eV": {"r²SCAN+rVV10": 4.68, "RPBE": 3.2, "rev-vdW-DF2": 3.83, "HSE06": 4.45}, "methods_on_the_sign": "they agree", "bonds_cut": {"Si–Si": 1, "Ge–Si": 2, "Si–H": 1, "Si–O": 2}, "net_bonds_gained_by_the_rest": {"Si–Si": 1, "Ge–H": 1}, "its_ligands": "It had none of its 1 ligand, and took 1 from other atoms.", "atoms_tried": 7, "largest_move_of_the_rest_Å": 2.52}, {"leaves_as": "GeO(g)", "its_unpaired_electrons_in_r²SCAN+rVV10": 0, "energy_eV": {"r²SCAN+rVV10": 5.27, "RPBE": 3.72, "rev-vdW-DF2": 4.44, "HSE06": 4.96}, "methods_on_the_sign": "they agree", "bonds_cut": {"Ge–Ge": 2, "Ge–Si": 1, "Ge–H": 1, "Si–O": 2}, "net_bonds_gained_by_the_rest": {"Si–Si": 1, "Ge–Si": 1, "Ge–H": 1}, "its_ligands": "It had none of its 1 ligand, and took 1 from other atoms.", "atoms_tried": 9, "largest_move_of_the_rest_Å": 2.08}], "from_the_starting_surface": [{"leaves_as": "SiH(g)", "its_unpaired_electrons_in_r²SCAN+rVV10": 1, "energy_eV": {"r²SCAN+rVV10": 6.18, "RPBE": 5.19, "rev-vdW-DF2": 5.57, "HSE06": 5.98}, "methods_on_the_sign": "they agree", "bonds_cut": {"Ge–Si": 2, "Si–Si": 1, "Si–H": 1, "Ge–H": 1}, "net_bonds_gained_by_the_rest": {"Si–H": 1}, "its_ligands": "It had 1 of its 1 ligand, but by the net change it left 1 of those behind, and took 1 from other atoms.", "atoms_tried": 10, "largest_move_of_the_rest_Å": 1.93}, {"leaves_as": "GeH(g)", "its_unpaired_electrons_in_r²SCAN+rVV10": 1, "energy_eV": {"r²SCAN+rVV10": 5.93, "RPBE": 4.78, "rev-vdW-DF2": 5.34, "HSE06": 5.79}, "methods_on_the_sign": "they agree", "bonds_cut": {"Ge–Ge": 2, "Ge–Si": 1}, "its_ligands": "It had 1 of its 1 ligand already.", "atoms_tried": 10, "largest_move_of_the_rest_Å": 1.14, "with_the_rest_in_its_lowest_known_form": {"about": "Another calculation reached a lower structure of the remaining atoms, from another starting surface on the same held atoms. Getting there from this one may take several hops, which weren't calculated.", "energy_eV": {"r²SCAN+rVV10": 5.74, "RPBE": 4.57, "rev-vdW-DF2": 5.11, "HSE06": 5.59}}}]}, "the_modified_layer": {"about": "All in r²SCAN+rVV10, as means over each group. For the surface's own atoms, two numbers are the values before and after the modification. Bonds are judged by distance. A back bond joins two of the starting surface's atoms, other than H and terminal groups, and counts as broken once it's 25% longer or another atom has gone into it. ICOHP (more negative for a stronger covalent bond, and not a bond energy) and the bond order ICOBI come from our DFT code's own, still provisional projection, and compare only between bonds of the same elements. Bader's charges are left out where their basins are in doubt. Löwdin's depend on the projection, and show only trends.", "added_atoms": [{"atoms": "2 O, bonded to 2 Si", "height_over_those_Å": 0.45, "Bader_charge_e": -1.7, "Löwdin_charge_e": -0.79, "O–Si": {"length_Å": 1.631, "ICOHP_eV": -8.32, "ICOBI": 0.76}}], "lowest_and_highest_added_atom_over_the_starting_top_Å": [-2.86, -1.12], "mean_distance_to_the_nearest_like_added_atom_Å": {"O": 2.58}, "the_surface's_atoms": [{"atoms": "2 Si, bonded to 1 O of the added atoms", "rise_Å": 0.18, "Bader_charge_e": [0.52, 1.45], "change_of_Löwdin_charge_e": 0.57, "back_bonds_an_atom": {"before": 3.5, "kept": 2.5, "broken": 1.0}, "kept_back_bonds": {"to": "Ge, Si", "length_Å": [2.416, 2.387], "ICOHP_eV": [-5.29, -5.53], "ICOBI": [0.91, 0.881]}}, {"atoms": "1 Si, bonded to 2 O of the added atoms", "rise_Å": 0.42, "Bader_charge_e": [0.09, 1.87], "change_of_Löwdin_charge_e": 1.07, "back_bonds_an_atom": {"before": 4.0, "kept": 2.0, "broken": 2.0}, "kept_back_bonds": {"to": "Ge, Si", "length_Å": [2.382, 2.358], "ICOHP_eV": [-5.3, -5.63], "ICOBI": [0.92, 0.855]}}], "broken_back_bonds_in_the_cell": 2}, "levels_eV": {"about": "The edges are the highest filled and lowest empty levels on the mesh, from the vacuum over the top face. The whole slab's are often states of its untreated back. They are a thin slab's, which may be surface states, and aren't the bulk's ionisation energy or electron affinity.", "edges": {"r²SCAN+rVV10": {"before": {"whole_slab": [-5.04, -3.58]}, "after": {"whole_slab": [-5.11, -3.54]}}, "HSE06": {"before": {"whole_slab": [-5.24, -3.4]}, "after": {"whole_slab": [-5.33, -3.37]}}}, "rise_of_the_vacuum_level_over_the_held_atoms'_potential": {"r²SCAN+rVV10": 0.05, "RPBE": 0.05, "rev-vdW-DF2": 0.05, "HSE06": 0.07}}, "other_structures": {"others_that_r²SCAN+rVV10_relaxed_to_within_0.01_to_0.2_eV_a_cell": 5, "some_with_other_sites_or_bonds (which needn't be the next lowest)": [{"r²SCAN+rVV10_energy_above_this_one_eV_a_cell": 0.07, "added_atoms": "1 O bonded to 1 Ge and 1 Si; 1 O bonded to 2 Si. Broken bonds of the surface's own: 2."}, {"r²SCAN+rVV10_energy_above_this_one_eV_a_cell": 1.17, "added_atoms": "2 O bonded to 1 H and 1 Si. Broken bonds of the surface's own: 0."}]}, "structure": {"about": "Relaxed in r²SCAN+rVV10, in Cartesian Å, and without its 40 deepest atoms.", "cell": [[11.067, 0.0, 0.0], [0.0, 11.067, 0.0], [0.0, 0.0, 30.0]], "added": ["O 6.60 6.00 11.48", "O 6.24 7.87 9.74"], "others": ["H 5.46 4.31 12.97", "H 8.82 8.22 12.77", "H 2.84 2.51 12.57", "H 8.45 2.45 12.56", "H 0.11 5.52 12.55", "H 2.75 8.58 12.52", "H 0.16 11.02 12.45", "H 5.30 10.99 12.44", "Si 6.02 4.48 11.60", "Ge 9.16 7.81 11.34", "Ge 7.90 3.00 11.24", "Si 10.72 5.96 11.20", "Ge 3.25 2.15 11.13", "Ge 2.26 8.89 11.10", "Si 4.97 0.42 11.08", "Si 0.53 10.62 11.06", "Si 7.34 6.81 10.27", "Ge 4.30 4.01 9.99", "Ge 9.65 4.18 9.95", "Si 9.87 9.58 9.92", "Ge 1.37 6.95 9.91", "Ge 6.85 1.30 9.89", "Si 1.44 1.32 9.83", "Si 3.95 9.88 9.74", "Ge 2.83 5.47 8.63", "Ge 8.36 10.96 8.61", "Si 0.03 2.77 8.60", "Si 5.38 8.51 8.51", "Si 8.27 5.50 8.51", "Ge 5.57 2.72 8.38", "Ge 0.03 8.28 8.36", "Si 2.67 0.07 8.30", "Si 9.72 1.38 7.25", "Ge 4.18 6.92 7.19", "Si 1.39 4.13 7.16", "Si 6.94 4.17 7.12", "Ge 6.90 9.68 7.09", "Ge 9.63 6.87 7.06", "Si 1.38 9.69 7.03", "Ge 4.12 1.40 6.97"]}, "run_times": ["r²SCAN+rVV10 relaxation of the starting surface in our DFT code, with other functionals' single points (80 atoms): 508 s on 16 vCPUs (AMD EPYC).", "r²SCAN+rVV10 relaxations of a gas in our DFT code, with other functionals' single points, 8 runs (1 to 3 atoms): 29 to 800 s each on 8 vCPUs (AMD EPYC).", "relaxations with the treatment undone, on the learned potential PET-MAD-S (1.6): 32 s on 16 vCPUs (Intel Xeon 6975P-C).", "r²SCAN+rVV10 relaxations of the surfaces that products leave behind, in our DFT code, with other functionals' single points, 4 runs (78 to 80 atoms): 1,415 to 5,459 s each on 16 vCPUs (AMD EPYC, Intel Xeon).", "HSE06 single points in our DFT code, from r²SCAN+rVV10's states, 2 runs (80 to 82 atoms): 94 to 105 s each on one H200.", "HSE06 single points in our DFT code, from r²SCAN+rVV10's states (78 atoms): 52 s on one H100.", "basin hopping on the learned potentials PET-MAD-XS and PET-MAD-S (1.6), 2 runs (82 atoms): 715 to 843 s each on 16 vCPUs (AMD EPYC, Intel Xeon).", "r²SCAN+rVV10 relaxations of a coverage's candidates in our DFT code, with other functionals' single points (82 atoms): 3,271 s on 16 vCPUs (AMD EPYC)."]}